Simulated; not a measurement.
{"formula": "Na2CeNp2S6", "space_group": "C2/m", "property": "magnetic ground state among collinear orders", "method": {"name": "r²SCAN+rVV10", "program": "dft", "known_error": "On compounds of Ce, Yb and the actinides in our tests, it told rightly whether a magnet has a net moment or is an antiferromagnet in 29 of 41, and gave moments to 30 of 43 that have no magnetic order."}, "notes": ["The moments are spins alone, and a site's is that within a sphere whose radius is about 0.4 of its atom's shortest bond.", "A label such as S1 counts that element's sites, in the structure's order.", "The values with spin–orbit coupling rest on a further run, with no atom moved and the spins started along c. All the others leave it out. A small change in Ce's spin doesn't show that the coupling matters little.", "r²SCAN leaves the 4f electron of trivalent Ce at the Fermi level, which can make an insulator a metal. A partly filled 4f shell has several states in r²SCAN, and a calculation can end in one that is up to 0.1 eV per atom above the lowest.", "A partly filled 5f shell has several states in r²SCAN, and a calculation can end in one that is up to 0.1 eV per atom above the lowest, with another gap and another ranking of the magnetic orders.", "The moments on neptunium are the spins alone, without the orbital moment, which opposes the spin and is usually as large or larger. The real moments on neptunium, and their order, may be quite different, or they may vanish.", "r²SCAN puts the filled 5f levels of neptunium too high and the empty ones too low, so the real gap may be much wider than r²SCAN's.", "The ground state's two gaps alone don't show whether spin–orbit coupling has inverted the bands.", "The moment on Ce is the spin alone, without the orbital moment, which opposes the spin and is usually larger."], "caution": "Some of these results are doubtful; see the notes after them.", "structure": {"cell": {"a": 7.051, "b": 12.204, "c": 6.902, "beta": 109.78}, "sites": [["Na", "4g", 0, 0.1679, 0], ["Ce", "2c", 0, 0, 0.5], ["Np", "4h", 0, 0.3353, 0.5], ["S", "4i", 0.2525, 0, 0.2703], ["S", "8j", 0.2396, 0.1693, 0.7267]], "relaxed_in": "r²SCAN+rVV10", "starting_structure": "a calculated one from the Alexandria database"}, "values": {"magnetic_order": "ferromagnetic", "kind_of_order_is_decided_in_this_method": false, "net_moment_μB_per_formula_unit": 8.0, "magnetisation_T": 0.33, "site_moments_μB": {"Ce": 0.64, "Np": 3.44, "S1": -0.06, "S2": -0.05}, "with_spin_orbit": {"sizes_of_spin_moments_μB": {"Ce": 0.64, "Np": 3.28}, "net_spin_moment_μB_per_formula_unit": 7.73}, "without_it_on_the_same_k_points": {"sizes_of_spin_moments_μB": {"Ce": 0.64, "Np": 3.44}, "net_spin_moment_μB_per_formula_unit": 8.0}, "list_of_orders": null}, "ground_state": {"method": "r²SCAN+rVV10", "program": "dft", "energy_above_hull_meV_per_atom": 56}, "notes_on_the_results": {"notes": ["The magnetic order is undecided, since the lowest states are too close to rank with confidence. One of them has opposed spins and no net moment, and the values are for another.", "This is the lowest state found from 17 collinear starts. With the full k-points, and relaxed only where that promised a gain, the best other state of short period lies 0.2 meV per Ce or Np atom higher. An order that turns over less often, as with two layers up and two down, or unevenly, as with one spin in four, lies closer to parallel spins, at +0.1 meV per Ce or Np atom with the full k-points, but isn't counted as the best other state.", "The runs that ranked the magnetic orders may have filled the f orbitals differently, so the energies of the first, rougher runs aren't listed.", "A run with spin–orbit coupling can settle in several states, so it was started both afresh and from the saved density of a run without the coupling. The start from the density gives the values with the coupling, since it ended 12 meV per Ce or Np atom below the fresh start, which had no gap, or one under 0.05 eV. These starts can't rule out a still lower state. Each run that read the density was on the DFT code, and its time includes a repeat of the run that saved it."]}}